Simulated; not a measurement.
{"formula": "PON3H6", "space_group": "P2_1/c", "property": "Bader charges", "method": {"name": "r²SCAN+rVV10, with Bader's analysis of the density", "program": "our DFT code", "known_error": "In our tests on over 100 crystals, our DFT code's and VASP's mean charges of an element differed by 0.01 e in the median, and by about 0.3 e at most, in perchlorates, where our DFT code's match a calculation with all the electrons."}, "notes": ["A Bader charge is not an oxidation state: in a salt it's usually smaller, and in an alloy it also counts how the atoms share the space.", "Our own script averages the atoms' charges, and gives any maximum of the density on a bond between two like atoms of a non-metal or metalloid to those atoms.", "The remaining notes are on the crystal's structure and ground state.", "In a crystal of molecules, the gap in r²SCAN+rVV10 was typically 35 to 45% narrower than by G₀W₀ in our tests."], "structure": {"cell": {"a": 8.19, "b": 8.565, "c": 5.35, "beta": 95.66}, "sites": [["P", "4e", 0.25, 0.0292, 0.3294], ["O", "4e", 0.2358, 0.5611, 0.0675], ["N", "4e", 0.0903, 0.1478, 0.2842], ["N", "4e", 0.2811, 0.5933, 0.6042], ["N", "4e", 0.4017, 0.1539, 0.3158], ["H", "4e", 0.0201, 0.6003, 0.1836], ["H", "4e", 0.0832, 0.2108, 0.1213], ["H", "4e", 0.246, 0.7066, 0.618], ["H", "4e", 0.2719, 0.555, 0.4231], ["H", "4e", 0.4046, 0.2407, 0.4468], ["H", "4e", 0.5153, 0.1058, 0.3149]], "relaxed_in": "r²SCAN+rVV10", "starting_structure": "a measured one from the Crystallography Open Database"}, "values": {"mean_charges_e": {"P": 3.72, "O": -1.55, "N": -1.65, "H": 0.46}, "mean_basin_volumes_Å3": {"P": 3.4, "O": 17.5, "N": 18.0, "H": 3.1}}, "ground_state": {"method": "r²SCAN+rVV10", "program": "our DFT code", "energy_above_hull_meV_per_atom": 3, "magnetic_order": "none"}, "notes_on_the_results": {"notes": ["The remaining notes are on the crystal's structure and ground state.", "Its volume ends 6% smaller than in the measured structure from which it began. The calculation leaves out thermal and zero-point expansion."]}, "run_times": {"this_property": ["Our DFT code, r²SCAN+rVV10 single point with Bader charges (44 atoms, 112 k-points): 22 s on 16 vCPUs (AMD EPYC)."]}}